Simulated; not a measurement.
{"formula": "ScCo2B6", "space_group": "Immm", "property": "optical response and colour of a metal", "method": {"name": "r²SCAN", "program": "dft", "known_error": "In our tests on 21 metals, its reflectance near 633 nm missed the measured one by 4 percentage points in the median, but by 19 to 28 in copper, TiN and AuAl₂, and in an earlier test by 38 in VN."}, "notes": ["The spectrum is that of independent particles, without local fields or spin–orbit coupling. The free electrons' damping isn't calculated, but taken as 0.1 eV. The transitions between bands are smeared by 0.1 eV, and their lifetimes, which would smooth peaks and dips, are left out.", "A reflectance is a flat surface's at normal incidence, and the colour is that of its mirror reflection in daylight. They and ε are means over polarisations. The film is free-standing and has that mean ε, and the sunlight is AM1.5G. The sphere is far smaller than the wavelength, and a value for a range is a mean over photon energy.", "The lowest plasmon is taken as the first energy at which ε₁ rises through zero with an ε₂ under 2, or under 5 if that zero is sharp. The strongest peak of energy loss can lie far higher. Over 8 eV ε₁ often grazes zero, so the plasmon can be many eV wide, and another zero could have counted. Its energy hasn't been tested against measurement.", "The remaining notes are on the crystal's structure and ground state.", "r²SCAN puts the magnetic metals Cr, Fe and Co too low in energy beside many of their compounds, so one that has been made can seem unstable, most of all where that element is among its competing phases."], "values": {"unscreened_plasma_energy_of_free_electrons_eV": 2.88, "least_unscreened_plasma_energy_over_polarisations_eV": 1.93, "polarisation_of_plasmon_and_onset": "along b", "lowest_plasmon_eV": 22.72, "interband_onset_eV": null, "reflectance_percent": {"450 nm": 45, "550 nm": 47, "633 nm": 51, "650 nm": 51}, "permittivity_at_633_nm": {"ε1": 4.2, "ε2": 21}, "interband_ε2": {"0.5 eV": 25, "0.75 eV": 22, "1 eV": 25, "1.25 eV": 25, "1.5 eV": 22, "2 eV": 20, "3 eV": 13, "5 eV": 10}, "colour_CIELAB": {"L*": 74, "a*": 4, "b*": 3, "C*": 5}, "sunlight_absorbed_by_an_opaque_piece_percent": 50, "daylight_through_a_10_nm_film_percent": 28, "width_of_hyperbolic_range_eV": 0.01, "absorption_of_a_small_sphere_in_water_um2_per_um3": {"400 to 700 nm": 14, "700 to 1350 nm": 4.7}, "mean_interband_ε2_from_800_to_2500_nm": 23}, "structure": {"cell": {"a": 3.07, "b": 5.84, "c": 8.364}, "sites": [["Sc", "2a", 0, 0, 0], ["Co", "4j", 0.5, 0, 0.3484], ["B", "4h", 0, 0.1568, 0.5], ["B", "8l", 0, 0.2433, 0.3072]], "relaxed_in": "r²SCAN", "starting_structure": "a calculated one from the Alexandria database"}, "ground_state": {"method": "r²SCAN", "program": "dft", "energy_above_hull_meV_per_atom": 80, "magnetic_order": "none"}, "notes_on_the_results": {"notes": ["The free electrons' plasma energy is 2.88 eV (2.9 along a, 3.6 along b and 1.9 along c). The plasmon is given for light polarised along b, where the crystal conducts best. That polarisation's ε₁ first rises through zero at 0.66 eV, but with an ε₂ of 20 that is too damped to count as a plasmon. The lowest zero that is sharp, or has little loss, is the plasmon at 22.72 eV.", "Up to 8 eV, the mean ε₂ of the transitions between bands has a local peak of 26 at 0.9 eV. For light polarised along b, the ε₂ of the transitions between bands is already over 1 at 0.3 eV, the lowest energy that is looked at, so no onset is given. A clear window, in which it stays under 1 just above the plasmon, is looked for only where the plasmon lies under 5 eV.", "At 633 nm, depending on the polarisation, it reflects 50% along a, 49% along b and 54% along c, a contrast of 5 points.", "The absorption of a small sphere of it in water has no strong, clear peak between 0.5 and 5 eV, but rises to 43 μm² per μm³ by 5 eV. The sphere's plasmon needs ε₁ near −3.5 and a small ε₂.", "From 6.30 eV to 8 eV, the highest that is looked at, ε₁ is negative for one polarisation and positive for another, and that is the widest of several such stretches. But to count as hyperbolic it has to be larger in size than ε₂ in both, and no such range is 0.05 eV wide. Within that stretch it comes nearest at 7.12 eV, where ε is 0.65 + 5.8i along a, −1.9 + 6.7i along b and 1.7 + 5.2i along c."]}, "run_times": {"this_property": ["r²SCAN single point with independent-particle optics (9 atoms, 864 k-points, 432-point k-mesh for the optics, 76 bands, k·p interpolation between the k-points): 92 s on 4 vCPUs (Intel Xeon)."]}}